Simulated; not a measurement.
{"film": "amorphous In–Ga–Zn oxide (In:Ga:Zn = 2:1:1)", "defect": "one added H", "method": "Plane-wave PAW DFT in VASP 6.6.1, with the potentials In_d, Ga_d_GW, Zn, O and H, at 450 eV, in a periodic amorphous cell of about 72 metal atoms, made self-consistent at the one k-point (¼, ¼, ¼). Each run begins with a rough one in PBEsol, which in a charged cell gives a BRMIX warning, as it starts from neutral atoms. Every run is a single point at a structure that r²SCAN relaxed in our DFT code, in a cell that a learned potential had quenched. A defect's structure is a minimum from a search about one site. It needn't be the lowest there, nor its charge the stable one. The cell has one defect for about 100 O, and a uniform background cancels any charge. Its O are matched to the perfect film's by the least movement, which also names any vacant site, and a distance from the defect is from the nearest of that site and its H. r²SCAN and LAK are meta-GGAs, and HSE06 is a screened hybrid. A shift is a core electron's binding energy, as XPS sees it, less its element's mean in the perfect cell. An initial-state shift has no hole, and is that of the depth of r²SCAN's 1s level, for the metals too. A shift with the hole comes from the cost in total energy of taking an electron from one atom's O 1s, In 3d, Ga 2p or Zn 2p shell and out of the cell, while the valence electrons relax, without spin, and the atoms and the other core electrons are held. That cost less the 1s level's depth is set against its mean over eight O, or two atoms of that metal, drawn at random from the perfect cell, and the difference is added to the initial-state shift. A defect's cell is aligned with the perfect one on the levels of the half of the atoms that lie furthest from the defect. The atoms described are any hydroxyl's O, the nearest metal to any H on metal and, where electrons are trapped, the nearby metal or pair of metals whose spheres gain most s electrons in r²SCAN. Beside an H, those must also match the metals that hold the electrons in our DFT code. If that leaves no O or no metal, the most changed one is added, which is that within 4 Å whose 1s level the defect moves most, up or down. In, Ga and Zn count as bonded to O within 2.65, 2.35 and 2.5 Å, and to H within 2.45, 2.2 and 2.25, and H to O within 1.3.", "film's_making": "The film is modelled by 8 cubic, periodic and stoichiometric cells of 171 atoms, with no surface and no hydrogen of their own. A learned potential cooled each from a melt, at 10 K/ps from 1,900 to 700 K, at no pressure. r²SCAN relaxed the cells to zero pressure, though a cube keeps a shear stress of about 1 GPa, and aged them: it put a vacancy (neutral, and +2) or a proton at each O, or a hydride beside each metal atom, relaxed, undid that and relaxed again, and kept any form that was over 0.04 eV lower with no O–O or metal–metal bond. A wider search can still find lower ones. A sputtered or ALD film isn't made so, and its structure may differ.", "known_errors": "An initial-state shift can have the wrong sign beside a defect: in our first 450 or so defects, r²SCAN's hole added 0.4 to 1.0 eV at a hydroxyl, and took 0.3 to 1.0 eV from a metal with trapped electrons, 0.2 ± 0.1 from a hydride's metal and 0.1 ± 0.2 from an O beside a vacancy. Beside a charged defect that was alone, with no free carriers, the shifts would be roughly 0.2 eV higher for each positive charge and lower for each negative one, which can be 100% of them, and that isn't added. The few drawn atoms leave the zero of the shifts with a hole unsure by about 0.04 eV, or 8% of a shift of 0.5 eV. In five defects' cells, a cutoff of 600 eV or four k-points moved r²SCAN's shifts by at most 0.01 eV, or 2% of their mean size. Between gases, such shifts were within about 5% of those of PySCF with all electrons, though each metal had only two or three gases. No larger cell was tried, and no second code has repeated a film.", "lab_check": "Against hydroxyls' measured O 1s shifts in eight crystalline hydroxides and oxyhydroxides, r²SCAN's were 14% (0.16 eV) off on average, mostly too small, which passes our bar of 25%. LAK's and HSE06's were 12% off. In amorphous InGaZnO₄, ZnGa₂O₄ and ZnAl₂O₄, seven separations of O 1s from a metal's line, less the same in that metal's own oxide, were 92% (0.23 eV) off in r²SCAN, which misses that bar, though the sources themselves scatter by 0.1 to 0.3 eV. The shifts of metal–metal bonds in GaSe and InSe had the right sign and were 33% too small, but are too few for a test. No shift at a vacancy or a hydride was checked.", "series": "XPS shifts: added H atoms in amorphous In–Ga–Zn oxide (In:Ga:Zn = 2:1:1)", "cell": {"name": "cell 5, site 170", "atoms_with_no_defect": "In36 Ga18 Zn18 O99", "side_Å": 13.19, "film's_density_g/cm³": 6.1}, "charge": "−1", "hydrogen_is": "H on metal", "atoms_within_4_Å_of_the_defect_or_described_below,_by_their_numbers_in_this_cell,_xyz_in_Å": "H 171: 0.00 0.00 0.00; Zn 59: 1.04 1.16 -0.61; In 25: -1.15 0.83 1.35; O 85: -1.13 -1.37 1.66; O 127: -0.21 2.50 0.28; O 128: 0.01 -2.04 -1.53; O 122: 2.62 0.44 0.39; Ga 38: -1.09 -0.83 -2.34; O 151: -0.85 0.99 -2.44; O 120: -2.80 1.39 -0.05; In 5: -1.31 -2.87 -0.07; O 157: 0.22 0.96 3.05; O 112: -2.62 -1.35 -1.28; In 27: 2.21 0.57 2.34; O 170: 2.02 1.33 -2.27; Zn 67: 0.54 -2.39 2.24; In 17: -1.69 2.71 -1.38; Zn 60: -3.78 -0.21 -0.21; O 130: 2.38 -1.70 2.42; Ga 52: 3.86 -0.60 -0.45; O 143: 3.15 -1.63 -1.76; O 118: 0.31 -3.86 0.99", "about_this_form": ["This form came from a search for H on metal, which usually isn't the lowest at this charge: in r²SCAN a hydroxyl beside a metal–metal bond is often lower."], "atoms": [{"line": "O 1s of atom 127", "is": "the most changed O within 4 Å", "neighbours_(and_how_many_O_each_metal_has)": "Zn at 2.03 Å (3 O), Zn at 2.04 Å (4 O), In at 2.19 Å (5 O), In at 2.23 Å (6 O)", "from_the_defect_Å": 2.52, "in_the_perfect_film": "Zn at 1.89 Å (4 O), In at 2.12 Å (5 O), Zn at 2.21 Å (4 O), In at 2.29 Å (6 O)", "moved_from_there_Å": 0.19, "initial-state_shift_in_r²SCAN_eV": -0.58, "of_which_the_change_from_the_perfect_film_eV": -0.69, "shift_with_the_hole_eV": {"r²SCAN": -0.84, "LAK": -0.89, "HSE06": -0.91}}, {"line": "Zn 2p of atom 59", "is": "the nearest metal to an H on metal", "neighbours": "O at 1.94, 2.01 and 2.03 Å; H at 1.67 Å; nearest metal In at 2.95 Å", "from_the_defect_Å": 1.67, "in_the_perfect_film": "O at 1.89, 1.95, 1.96 and 2.13 Å; nearest metal Ga at 2.72 Å", "moved_from_there_Å": 0.58, "initial-state_shift_in_r²SCAN_eV": 0.2, "of_which_the_change_from_the_perfect_film_eV": -0.01, "shift_with_the_hole_eV": {"r²SCAN": -0.09, "LAK": -0.1, "HSE06": -0.15}}], "other_atoms_within_4_Å": {"columns": "the atom (and its neighbours), its distance from the defect in Å, its initial-state shift in r²SCAN, and the change in that from the perfect film, in eV", "rows": ["In 25 (5 O and 1 H, was 5 O) 1.96 0.17 -0.17", "O 85 (In2Zn2) 2.43 -0.37 -0.26", "O 128 (In2Ga) 2.55 -0.30 -0.08", "O 122 (InGaZn) 2.69 -0.10 -0.29", "Ga 38 (4 O) 2.71 0.28 0.04", "O 151 (In2Ga) 2.76 -0.07 -0.04", "O 120 (In3Zn) 3.13 0.00 -0.11", "In 5 (6 O) 3.15 -0.38 0.04", "O 157 (In2Zn2) 3.21 0.54 -0.05", "O 112 (In2GaZn) 3.22 0.37 -0.01", "In 27 (5 O) 3.27 0.23 -0.07", "O 170 (InGaZn) 3.32 -0.32 -0.04", "Zn 67 (4 O) 3.32 0.14 -0.04", "In 17 (6 O) 3.48 -0.16 -0.11", "Zn 60 (4 O) 3.80 0.15 -0.04", "O 130 (In3Zn) 3.80 0.02 0.02", "Ga 52 (4 O) 3.93 0.14 -0.09", "O 143 (In2Ga) 3.96 -0.53 0.00", "O 118 (In2Zn) 3.99 -0.25 -0.01"]}, "initial-state_shifts_in_r²SCAN_of_the_cell's_99_O": {"mean_change_from_the_perfect_film_of_the_12_within_4_Å_eV": -0.13, "greatest_eV": {"here": 0.78, "at_the_same_sites_in_the_perfect_film": 0.77}, "number_over_+0.8_eV": {"here": 0, "at_the_same_sites_in_the_perfect_film": 0}}, "rough_addition_to_the_shifts_beside_the_defect_if_it_were_alone,_with_no_background_or_free_carriers,_as_a_point_charge_in_the_film's_calculated_static_permittivity_eV": -0.18, "mean_seconds_for_one_hole_on_16_vCPUs,_with_the_last_two_starting_from_r²SCAN's_orbitals": {"the start in PBEsol": 264, "r²SCAN": 384, "LAK": 578, "HSE06": 2684}, "run_times": ["r²SCAN ground state, with core levels and field gradients, in VASP, 2 runs (171 to 172 atoms): 750 to 950 s each on 16 vCPUs (AMD EPYC, Intel Xeon).", "single points with a core hole in r²SCAN, then LAK, then HSE06, in VASP, 2 runs (172 atoms): 3,795 to 4,027 s each on 16 vCPUs (AMD EPYC, Intel Xeon).", "LAK ground state, with core levels and field gradients, in VASP (172 atoms): 830 s on 16 vCPUs (Intel Xeon).", "HSE06 ground state, with core levels and field gradients, in VASP (172 atoms): 3,554 s on 16 vCPUs (AMD EPYC)."]}